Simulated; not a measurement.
{"formula": "C15H17NO2S", "space_group": "P2_1", "property": "relaxed structure and formation energy", "method": {"name": "r²SCAN+rVV10", "program": "dft", "known_error": "On molecular and organic crystals with hydrogen in our tests, none with a Hubbard U, it put 14 formation energies 0.1 eV per atom below their measured enthalpies, and made volumes 5% too small, on average. Its competing phases and elements may have used any of our builds. Put on one zero, their energies agreed within 0.13 meV per atom in nine of ten, but about one magnetic run in fifty ended in another state."}, "notes": ["The hull is built from a list of measured and predicted phases of these elements, in the same method. Most of those were relaxed by a learned potential and then loosely by DFT, which in a few left the potential's cell as it was.", "The formation energy leaves out zero-point energy, which matters with so much hydrogen, and in our tests those of compounds rich in N–H bonds lay 0.06 to 0.19 eV per atom below their measured enthalpies.", "The cohesive energy is relative to free atoms, and not to free molecules.", "An organic compound can lie far above the hull and still keep, since its bonds change only over high barriers.", "The groups are judged by their atoms' distances, and leave out bonds to metals.", "A label such as C1 counts that element's sites, in the structure's order.", "The formation energy is relative to graphite, H₂ molecules, O₂ molecules, N₂ molecules and orthorhombic S₈.", "Our list of phases has no other structure of this formula, so none was compared.", "In a crystal of molecules, the gap in r²SCAN+rVV10 was typically 35 to 45% narrower than by G₀W₀ in our tests."], "values": {"formation_energy_eV_per_atom": -0.149, "energy_above_hull_meV_per_atom": 168, "cohesive_energy_eV_per_atom": 4.84, "band_gap_eV": 4.05, "gap_is_direct": false, "least_direct_gap_eV": 4.1, "density_g_per_cm3": 1.4, "volume_Å3_per_atom": 9.1, "magnetic_order": "none", "covalent_groups_of_non_metals_per_formula_unit": {"C15H17NO2S": 1}, "dimensions_of_bonding": 0, "is_polar": true, "nearest_neighbours_Å": {"H–N": 1.02, "C–H": 1.08, "C–C": 1.39, "O–S": 1.44}, "neighbours": {"C1, C3, C4, C8, C10, C11, C12 and C13": "1 H at 1.08 to 1.09 Å and 2 C at 1.39 to 1.40 Å (C–C–C 119 to 121°)", "C2, C9 and C14": "3 C at 1.39 to 1.51 Å", "C5 and C6": "3 H at 1.09 Å and 1 C at 1.50 Å", "C7": "2 C at 1.39 Å (121° apart) and 1 S at 1.77 Å", "C15": "2 H at 1.09 and 1.10 Å (106° apart), 1 N at 1.47 Å and 1 C at 1.51 Å (N–C–C 113°)", "H1, H2, H3, H4, H5, H6, H7, H8, H9, H10, H11, H12, H13, H14, H15 and H17": "1 C at 1.08 to 1.10 Å", "H16": "1 N at 1.02 Å, facing 1 O at 1.87 Å (N–H···O 171°)", "O1 and O2": "1 S at 1.44 to 1.45 Å", "N": "1 H at 1.02 Å, 1 C at 1.47 Å and 1 S at 1.62 Å (C–N–S 118°)", "S": "2 O at 1.44 and 1.45 Å (120° apart), 1 N at 1.62 Å and 1 C at 1.77 Å"}, "lowest_mixture_of_other_formulas": [{"formula": "C", "share_of_atoms": 0.354}, {"formula": "CH4", "space_group": "I-43m", "share_of_atoms": 0.312, "formation_energy_eV_per_atom": -0.258, "structure_is_from": "the Materials Project"}, {"formula": "H2O", "space_group": "R-3", "share_of_atoms": 0.167, "formation_energy_eV_per_atom": -1.067, "structure_is_from": "the Materials Project"}, {"formula": "(NH4)2S", "space_group": "Fm-3m", "share_of_atoms": 0.115, "formation_energy_eV_per_atom": -0.377, "structure_is_from": "OQMD"}, {"formula": "(NH4)2S5", "space_group": "P2_1/c", "share_of_atoms": 0.052, "formation_energy_eV_per_atom": -0.3, "structure_is_from": "the Materials Project"}], "energy_above_that_mixture_meV_per_atom": 168}, "structure": {"cell": {"a": 9.299, "b": 5.821, "c": 12.171, "beta": 95.69}, "sites": [["C", "2a", 0.0373, 0, 0.2102], ["C", "2a", 0.0386, 0.7906, 0.1543], ["C", "2a", 0.0856, 0.2234, 0.9122], ["C", "2a", 0.085, 0.6379, 0.7978], ["C", "2a", 0.1188, 0.2008, 0.5899], ["C", "2a", 0.1706, 0.6422, 0.1675], ["C", "2a", 0.208, 0.5655, 0.8629], ["C", "2a", 0.209, 0.3585, 0.9208], ["C", "2a", 0.2232, 0.1387, 0.5084], ["C", "2a", 0.2617, 0.2955, 0.4298], ["C", "2a", 0.2866, 0.9209, 0.5101], ["C", "2a", 0.36, 0.238, 0.3552], ["C", "2a", 0.3844, 0.8627, 0.4356], ["C", "2a", 0.4219, 0.0204, 0.3571], ["C", "2a", 0.468, 0.454, 0.7199], ["H", "2a", 0.0258, 0.0848, 0.5836], ["H", "2a", 0.0862, 0.061, 0.9562], ["H", "2a", 0.0867, 0.7986, 0.753], ["H", "2a", 0.1325, 0.0531, 0.2626], ["H", "2a", 0.0779, 0.3754, 0.5774], ["H", "2a", 0.1437, 0.4607, 0.1564], ["H", "2a", 0.1697, 0.1869, 0.6746], ["H", "2a", 0.2286, 0.6672, 0.249], ["H", "2a", 0.2448, 0.686, 0.1063], ["H", "2a", 0.214, 0.4658, 0.4269], ["H", "2a", 0.2593, 0.7969, 0.5713], ["H", "2a", 0.3061, 0.3021, 0.9703], ["H", "2a", 0.3887, 0.3617, 0.2944], ["H", "2a", 0.36, 0.5023, 0.6827], ["H", "2a", 0.4336, 0.6934, 0.4389], ["H", "2a", 0.465, 0.9606, 0.1082], ["H", "2a", 0.4649, 0.2677, 0.7305], ["O", "2a", 0.3435, 0.9132, 0.7892], ["O", "2a", 0.4139, 0.7836, 0.9824], ["N", "2a", 0.493, 0.5635, 0.8288], ["S", "2a", 0.368, 0.7302, 0.8683]], "relaxed_in": "r²SCAN+rVV10", "before_relaxation": {"source": "a measured one from the Crystallography Open Database", "space_group": "P2_1", "cell": {"a": 9.655, "b": 5.882, "c": 12.18, "beta": 96.28}, "sites": [["C", "2a", 0.021, 0, 0.2066], ["C", "2a", 0.0223, 0.7949, 0.1518], ["C", "2a", 0.0991, 0.2222, 0.9097], ["C", "2a", 0.0989, 0.6319, 0.7986], ["C", "2a", 0.1248, 0.1965, 0.5793], ["C", "2a", 0.153, 0.6537, 0.1601], ["C", "2a", 0.2182, 0.5543, 0.8599], ["C", "2a", 0.2192, 0.3495, 0.9153], ["C", "2a", 0.2279, 0.1327, 0.4995], ["C", "2a", 0.2617, 0.2829, 0.4192], ["C", "2a", 0.2919, 0.922, 0.5049], ["C", "2a", 0.3565, 0.2252, 0.3463], ["C", "2a", 0.3863, 0.8633, 0.4318], ["C", "2a", 0.4188, 0.0133, 0.3516], ["C", "2a", 0.4728, 0.446, 0.7232], ["H", "2a", 0.0372, 0.1147, 0.5597], ["H", "2a", 0.0993, 0.0822, 0.9486], ["H", "2a", 0.0988, 0.773, 0.7606], ["H", "2a", 0.1036, 0.052, 0.2486], ["H", "2a", 0.1075, 0.3606, 0.5753], ["H", "2a", 0.1287, 0.4945, 0.144], ["H", "2a", 0.163, 0.1554, 0.6545], ["H", "2a", 0.2013, 0.6657, 0.2349], ["H", "2a", 0.2141, 0.7091, 0.1067], ["H", "2a", 0.219, 0.4286, 0.4139], ["H", "2a", 0.2708, 0.816, 0.5595], ["H", "2a", 0.302, 0.2969, 0.9568], ["H", "2a", 0.3788, 0.3319, 0.2924], ["H", "2a", 0.3794, 0.4872, 0.6869], ["H", "2a", 0.4291, 0.7178, 0.4371], ["H", "2a", 0.472, 0.9625, 0.117], ["H", "2a", 0.4752, 0.2789, 0.7329], ["O", "2a", 0.3498, 0.8949, 0.7874], ["O", "2a", 0.4122, 0.7729, 0.9803], ["N", "2a", 0.493, 0.5536, 0.8317], ["S", "2a", 0.3722, 0.7176, 0.867]]}}, "measured": ["Measured at 173 K: a = 9.655 Å, b = 5.882 Å, c = 12.180 Å and β = 96.28° (Stenfors et al., Acta Crystallographica E, 2020; COD 2243254). The relaxed volume is 4.7% smaller. In the measured cell, the relaxed fractional coordinates put every atom but H within 0.21 Å of its measured place, and every H within 0.39 Å. A measured place of H is often rough, above all where it was found with X-rays, which hardly see H and put it too near the atom that it is bonded to."], "notes_on_the_results": {"notes": ["DFT reaches this structure both by itself and after a learned potential has taken the relaxation's first steps. No distortion of lower symmetry was looked for, except any that an order of spins or orbitals brings, so the crystal may be unstable against one.", "The strongest bonds, judged by their lengths, form separate C₁₅H₁₇O₂NS groups, and the shortest contact between those is H–O at 1.87 Å. Between atoms other than H it is O–N at 2.88 Å.", "No moments survive from a start with parallel spins.", "The band gap is indirect, from the zone-boundary point k = (0, 0, 0.5) to the zone-boundary point k = (0, 0.5, 0.5). The least direct gap lies at the zone-boundary point k = (0, 0, 0.5). Here k is in the reciprocal axes of the conventional cell."]}, "run_times": {"relaxation_and_ground_state": ["The learned potential PET-MAD, first guess at the structure, which DFT may not use (72 atoms): 58 s on 4 vCPUs (AMD EPYC).", "r²SCAN+rVV10 single point, 2 runs (72 atoms, spin-polarised): 28 s (18 k-points) and 31 s (16 k-points) on 16 vCPUs (Intel Xeon).", "r²SCAN+rVV10 relaxation, 3 runs (72 atoms): from 33 s (60 k-points, 2 steps) to 1.7 min (16 k-points, 14 steps) on 16 vCPUs (Intel Xeon), summing to 2.9 min.", "r²SCAN+rVV10 single point with band energies, 2 runs (72 atoms, 18 k-points): 66 s (bands at 59 k-points) and 89 s (bands at 68 k-points) on 16 vCPUs (Intel Xeon).", "Together these used 1.8 vCPU-hours."]}}